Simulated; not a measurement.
{"material": "amorphous Si₀.₆Zn₀.₄O₁.₆ on monolayer WSe₂", "family": "amorphous insulators on monolayer channels", "design": {"channel": "WSe2", "host": "Si", "guest": "Zn", "share": 0.4, "nitrogen": 0}, "what": "one periodic stack of amorphous Si₀.₆Zn₀.₄O₁.₆ and monolayer WSe₂, with two interfaces", "formula": "W12Zn22H8O92Se24Si33", "method": "A stack is periodic, with one perfect trigonal prismatic sheet of 12 formula units between the two faces of a film of the insulator. The film was melted and quenched alone by the learned potential PET-MAD, with every mass set to 25 u, and four hydrogens on each face, which extra anions balance (two H₂O in an oxide). Restraints kept it within 21 Å, the anions apart, and each hydrogen on an anion near its face. That potential, with D3's dispersion, laid the sheet on the film and set the stack's height. Then r²SCAN+rVV10 relaxed its atoms for up to about eight steps at Γ, and r²SCAN at one other k-point lined up the sheet and the film's middle by the potentials at their atoms. The insulator's edges are medians over 6 cells of the glass alone, which PET-MAD quenched and r²SCAN relaxed. They are from PBE0 with 1/ε∞ of exact exchange, in one snapshot of PET-MAD's zero-point and 300 K vibrations. The sheet is cut from the 2H crystal, as r²SCAN+rVV10 relaxes that. Its edges are the free sheet's in HSE06, each moved as spin–orbit coupling moves r²SCAN's. The code is our DFT code, but for the crystal, the spin–orbit shifts and the glass's ε∞, which are VASP's. VASP is version 6.6.1, in our patched build r9 for the channel, and its unpatched build for the permittivity. Stacks and cells of the glass are tested by their structures, with limits of our own, and those that fail are left out of the means. A stack fails if its film flew apart in the melt, if its film is polarised, if it holds a molecule of N₂, or if it partly crystallised. A cell of the glass fails for either of the last two reasons, and also counts as partly crystallised if neighbouring cations' bond-order vectors q₆ overlap by over 0.5 on average. One with a bond between two anions is also run in r²SCAN on 2×2×2 k-points, and fails unless it has a gap of at least 0.5 eV there. Any that fail several tests are counted under only one. The method's own check against measurements was made without these tests. A film counts as polarised if its ions' formal charges, such as −2 for O, add up to a dipole of over 15 e Å, or if its potential varies by over 1 eV with depth. That potential is r²SCAN's at the atoms, less the bulk glass's, averaged over each of six layers 3 Å deep, and without the part that the two surfaces share in the median of this design's films.", "check_against_measurements": {"summary": "This method failed its check, against 20 barriers for holes by photoemission on MoS₂ and WS₂ of one or more layers. A change of insulator was 1.31 eV off (root mean square), where 0.5 was allowed and predicting no change gives 1.28. The values were 1.0 eV off, and the worst, one each of TiO₂ and ZnO, 2.5 eV. Three changes of channel on silica were 0.95 eV off, against 0.57. Six conduction edges by internal photoemission were from 0.4 eV too low to 1.4 eV too high. These figures are from before hydrogen was tethered to the anions in the melt. The channel's gap, which the barrier for electrons subtracts, is unchecked, as are the density, the permittivity and the bonds.", "properties": {}}, "caveats": ["A stack has a gap if r²SCAN gives it over 0.3 eV at its one k-point. The others are averaged in, and the mean is unsound if they are the majority.", "By our own rule, a cell is partly crystallised if its cations' strongest Bragg peak is over half a perfect crystal's. Glassy ones have 0.15 to 0.4 of it, and some lie between.", "The hybrid's gaps of these glasses can miss those of real films by about 2 eV either way. Silica's is 9.9 eV against a measured 8.9 (Afanas'ev and Stesmans, 2000).", "The quick quench leaves defects in some films, such as molecules of water, or silicon with under four anions."], "caution": "Some of these results are doubtful; see the notes after them.", "against_photoemission": "This very pair wasn't compared. In the check's SiO₂ on multilayer WSe₂, the insulator's conduction edge over the channel's valence edge is 0.41 eV below one group's measured value. This design may miss by another amount.", "this_stack": {"electron_barrier_ev": 1.622, "hole_barrier_ev": 3.633, "r2scan_gap_at_one_k_point_ev": 2.215}, "mean_of_all_stacks": {"electron_barrier_ev": 1.449, "hole_barrier_ev": 3.807, "percent_with_a_gap": 100.0}, "stacks_in_the_mean": "11 of 16", "partly_crystallised": false, "strongest_bragg_peak_of_the_cations": 0.178, "closest_pair_across_without_hydrogen": {"atoms": "Se–O", "angstrom": 3.03}, "hydrogens_on_no_anion": 0, "oxygens_with_two_or_more_hydrogens": 0, "silicons_with_under_four_anions": 0, "quench_ps": 15.3, "structure_from_learned_potential": {"lattice_angstrom": [[11.424, 0.0, 0.0], [-5.712, 9.894, 0.0], [0.0, 0.0, 27.078]], "sites_fractional": [["W", 0.1717, 0.6716, 0.0619], ["Se", 0.8379, 0.3388, 0.9999], ["Se", 0.8369, 0.3382, 0.123], ["W", 0.3395, 0.0062, 0.0611], ["Se", 0.0049, 0.6717, 0.0003], ["Se", 0.0038, 0.6707, 0.1222], ["W", 0.1713, 0.1732, 0.0613], ["Se", 0.8367, 0.8381, 0.0008], ["Se", 0.8391, 0.8405, 0.1233], ["W", 0.3357, 0.5032, 0.0632], ["Se", 0.0035, 0.1721, 0.0002], ["Se", 0.0048, 0.1723, 0.1232], ["W", 0.5048, 0.8403, 0.0631], ["Se", 0.1723, 0.5052, 0.0007], ["Se", 0.1692, 0.505, 0.1241], ["W", 0.5048, 0.3388, 0.0618], ["Se", 0.1719, 0.006, 0.9998], ["Se", 0.174, 0.008, 0.1215], ["W", 0.673, 0.6717, 0.0633], ["Se", 0.3386, 0.3402, 0.0004], ["Se", 0.3373, 0.337, 0.1237], ["W", 0.8375, 0.0061, 0.062], ["Se", 0.5056, 0.6709, 0.0042], ["Se", 0.5041, 0.6719, 0.1244], ["W", 0.6711, 0.1722, 0.0614], ["Se", 0.3393, 0.838, 0.0006], ["Se", 0.3364, 0.8391, 0.1235], ["W", 0.8366, 0.5042, 0.0616], ["Se", 0.5054, 0.1732, 0.9998], ["Se", 0.5048, 0.1721, 0.1229], ["W", 0.0049, 0.8394, 0.0614], ["Se", 0.671, 0.5063, 0.0007], ["Se", 0.6715, 0.5038, 0.1239], ["W", 0.004, 0.3387, 0.0619], ["Se", 0.6701, 0.0042, 0.0004], ["Se", 0.6719, 0.0074, 0.1237], ["O", 0.6056, 0.1989, 0.5197], ["Si", 0.1746, 0.4864, 0.6978], ["O", 0.4289, 0.03, 0.5819], ["O", 0.632, 0.9928, 0.4195], ["O", 0.0561, 0.882, 0.3046], ["Zn", 0.5885, 0.2437, 0.3789], ["O", 0.6509, 0.7528, 0.6556], ["Si", 0.5179, 0.7964, 0.8526], ["Si", 0.842, 0.0492, 0.754], ["O", 0.2094, 0.1576, 0.6879], ["O", 0.5574, 0.7903, 0.357], ["O", 0.5933, 0.7925, 0.5556], ["O", 0.6224, 0.451, 0.4993], ["O", 0.5181, 0.1031, 0.7169], ["O", 0.0374, 0.7714, 0.8336], ["O", 0.9253, 0.4567, 0.4942], ["O", 0.454, 0.3567, 0.6614], ["O", 0.7211, 0.2524, 0.4281], ["Si", 0.8189, 0.1406, 0.5525], ["Si", 0.355, 0.9958, 0.7224], ["Zn", 0.7137, 0.6509, 0.5126], ["O", 0.8854, 0.5667, 0.4035], ["Zn", 0.8941, 0.7752, 0.2621], ["Si", 0.9585, 0.7348, 0.6992], ["O", 0.7699, 0.6376, 0.8257], ["O", 0.5185, 0.9962, 0.3348], ["O", 0.5177, 0.7881, 0.7277], ["Si", 0.6667, 0.1738, 0.7428], ["Si", 0.9923, 0.1775, 0.3633], ["O", 0.1433, 0.4923, 0.5412], ["Si", 0.2135, 0.1607, 0.5397], ["O", 0.6192, 0.2837, 0.6094], ["Si", 0.3108, 0.8155, 0.4613], ["O", 0.8775, 0.7389, 0.4691], ["Si", 0.0145, 0.9197, 0.3559], ["O", 0.7632, 0.1147, 0.7245], ["Si", 0.9857, 0.5635, 0.261], ["O", 0.962, 0.0216, 0.6525], ["Si", 0.3247, 0.3161, 0.6963], ["O", 0.0284, 0.877, 0.2109], ["Zn", 0.0332, 0.5486, 0.4335], ["O", 0.7938, 0.2128, 0.8836], ["Si", 0.3468, 0.9153, 0.6232], ["O", 0.2034, 0.3734, 0.4719], ["O", 0.3665, 0.9942, 0.2565], ["O", 0.0307, 0.8939, 0.7145], ["O", 0.5794, 0.6892, 0.473], ["O", 0.8918, 0.1608, 0.4076], ["Zn", 0.732, 0.3695, 0.4852], ["O", 0.1828, 0.5684, 0.6468], ["O", 0.4001, 0.7598, 0.8129], ["Zn", 0.8286, 0.4999, 0.3375], ["Si", 0.519, 0.9005, 0.3799], ["O", 0.8201, 0.6756, 0.668], ["O", 0.2962, 0.9788, 0.6667], ["O", 0.6261, 0.636, 0.7473], ["Si", 0.7448, 0.7043, 0.6226], ["Zn", 0.8195, 0.2783, 0.2846], ["O", 0.1513, 0.4885, 0.3974], ["Zn", 0.1134, 0.457, 0.3258], ["O", 0.4656, 0.8287, 0.2586], ["O", 0.6265, 0.7558, 0.832], ["Zn", 0.592, 0.7838, 0.2896], ["O", 0.3857, 0.7554, 0.496], ["O", 0.0251, 0.5581, 0.319], ["O", 0.3754, 0.3326, 0.7533], ["Si", 0.9623, 0.9878, 0.595], ["O", 0.2712, 0.5285, 0.2804], ["Si", 0.3753, 0.7457, 0.7541], ["O", 0.3639, 0.2381, 0.8477], ["O", 0.2887, 0.0452, 0.7635], ["O", 0.4434, 0.2328, 0.4202], ["Zn", 0.2445, 0.1501, 0.4192], ["O", 0.4348, 0.7076, 0.9], ["Zn", 0.591, 0.318, 0.6775], ["O", 0.7247, 0.7782, 0.2526], ["O", 0.1666, 0.0899, 0.4854], ["O", 0.1245, 0.6899, 0.2355], ["O", 0.2338, 0.3681, 0.819], ["O", 0.057, 0.6974, 0.6707], ["O", 0.4442, 0.8718, 0.6492], ["Si", 0.1128, 0.6494, 0.6246], ["O", 0.1523, 0.2585, 0.3858], ["Si", 0.9093, 0.6419, 0.8108], ["O", 0.8234, 0.0643, 0.8122], ["O", 0.8751, 0.7861, 0.3729], ["O", 0.9716, 0.0347, 0.3452], ["Zn", 0.54, 0.3865, 0.5716], ["Si", 0.8274, 0.6682, 0.4151], ["O", 0.0236, 0.4004, 0.7171], ["Si", 0.4849, 0.7002, 0.5154], ["Si", 0.6411, 0.7645, 0.7165], ["Zn", 0.4328, 0.1426, 0.489], ["O", 0.8945, 0.4941, 0.8206], ["O", 0.8962, 0.0609, 0.5652], ["Zn", 0.1776, 0.8931, 0.2517], ["O", 0.9339, 0.4158, 0.2376], ["Si", 0.6314, 0.6291, 0.8076], ["O", 0.0005, 0.1056, 0.7429], ["Si", 0.2338, 0.4254, 0.5286], ["O", 0.3734, 0.8211, 0.4055], ["O", 0.1277, 0.9661, 0.3982], ["O", 0.601, 0.956, 0.8655], ["Si", 0.2292, 0.4101, 0.4146], ["Zn", 0.5166, 0.4244, 0.4403], ["O", 0.6802, 0.0821, 0.5861], ["O", 0.1144, 0.0353, 0.5767], ["Zn", 0.567, 0.8572, 0.6127], ["O", 0.9217, 0.6448, 0.7495], ["Si", 0.7216, 0.0981, 0.8434], ["O", 0.6634, 0.5839, 0.5844], ["O", 0.3231, 0.9575, 0.4758], ["O", 0.3887, 0.5433, 0.5362], ["O", 0.6535, 0.1552, 0.8023], ["O", 0.1472, 0.7256, 0.4594], ["O", 0.2191, 0.7874, 0.5964], ["Si", 0.0571, 0.0469, 0.7001], ["Si", 0.4886, 0.9791, 0.275], ["O", 0.3216, 0.8478, 0.7417], ["O", 0.8617, 0.5956, 0.2679], ["O", 0.9881, 0.5557, 0.5877], ["O", 0.7022, 0.3154, 0.3246], ["O", 0.9763, 0.2634, 0.319], ["O", 0.5054, 0.4922, 0.8274], ["Zn", 0.1639, 0.9109, 0.7996], ["O", 0.3767, 0.2285, 0.5415], ["Zn", 0.5514, 0.6595, 0.4034], ["O", 0.7763, 0.8934, 0.7362], ["Zn", 0.9128, 0.4463, 0.75], ["O", 0.6662, 0.5767, 0.4022], ["Si", 0.5835, 0.1518, 0.5767], ["Si", 0.7588, 0.1359, 0.4378], ["O", 0.3885, 0.4753, 0.404], ["Si", 0.9869, 0.4507, 0.5471], ["O", 0.2516, 0.4034, 0.6849], ["O", 0.9038, 0.2976, 0.5678], ["O", 0.1889, 0.2851, 0.5571], ["O", 0.2647, 0.5957, 0.7403], ["O", 0.8617, 0.8255, 0.5892], ["O", 0.79, 0.1219, 0.4944], ["Zn", 0.2824, 0.6846, 0.2486], ["O", 0.6213, 0.3645, 0.8931], ["Zn", 0.769, 0.3591, 0.8679], ["O", 0.6424, 0.0925, 0.2527], ["O", 0.7247, 0.3297, 0.7255], ["Zn", 0.1044, 0.8813, 0.4659], ["Si", 0.3665, 0.3528, 0.8118], ["H", 0.0176, 0.8218, 0.1825], ["H", 0.6487, 0.0911, 0.217], ["H", 0.2561, 0.4578, 0.2576], ["H", 0.7185, 0.7944, 0.218], ["H", 0.4507, 0.2653, 0.864], ["H", 0.2128, 0.3849, 0.8516], ["H", 0.6238, 0.4464, 0.8829], ["H", 0.4866, 0.6975, 0.926]]}, "structure_after_r2scan": {"lattice_angstrom": [[11.424, 0.0, 0.0], [-5.712, 9.894, 0.0], [0.0, 0.0, 27.078]], "sites_fractional": [["W", 0.2073, 0.6913, 0.0573], ["Se", 0.8726, 0.3579, 0.995], ["Se", 0.8719, 0.3574, 0.1189], ["W", 0.3733, 0.0245, 0.0569], ["Se", 0.0399, 0.6911, 0.9955], ["Se", 0.0385, 0.6895, 0.1177], ["W", 0.2067, 0.1918, 0.0568], ["Se", 0.8725, 0.8579, 0.9955], ["Se", 0.8726, 0.859, 0.1186], ["W", 0.3716, 0.5231, 0.058], ["Se", 0.0388, 0.1915, 0.9954], ["Se", 0.0397, 0.1914, 0.1187], ["W", 0.5392, 0.8591, 0.058], ["Se", 0.2062, 0.5242, 0.9958], ["Se", 0.2054, 0.5244, 0.1196], ["W", 0.5398, 0.3583, 0.057], ["Se", 0.2067, 0.0249, 0.995], ["Se", 0.2078, 0.0262, 0.1181], ["W", 0.708, 0.6907, 0.058], ["Se", 0.3735, 0.3589, 0.9952], ["Se", 0.3726, 0.3567, 0.1191], ["W", 0.8721, 0.0248, 0.0571], ["Se", 0.5414, 0.6913, 0.9982], ["Se", 0.5398, 0.6912, 0.1195], ["W", 0.7062, 0.1915, 0.0568], ["Se", 0.3735, 0.8578, 0.9955], ["Se", 0.3719, 0.8582, 0.1195], ["W", 0.8714, 0.5231, 0.0569], ["Se", 0.5395, 0.1914, 0.995], ["Se", 0.5397, 0.1913, 0.1187], ["W", 0.0398, 0.8589, 0.0569], ["Se", 0.706, 0.5249, 0.9953], ["Se", 0.7064, 0.5234, 0.1194], ["W", 0.0389, 0.3582, 0.0573], ["Se", 0.7051, 0.024, 0.9954], ["Se", 0.7064, 0.0261, 0.1193], ["O", 0.6041, 0.2057, 0.5226], ["Si", 0.1589, 0.4793, 0.701], ["O", 0.4219, 0.0301, 0.5822], ["O", 0.6328, 0.9886, 0.4195], ["O", 0.0588, 0.8961, 0.3026], ["Zn", 0.5861, 0.2426, 0.3785], ["O", 0.6358, 0.7421, 0.6559], ["Si", 0.5, 0.787, 0.8539], ["Si", 0.8206, 0.0353, 0.7567], ["O", 0.1927, 0.1496, 0.6922], ["O", 0.5562, 0.7883, 0.3563], ["O", 0.582, 0.789, 0.5564], ["O", 0.6214, 0.4509, 0.498], ["O", 0.5001, 0.0895, 0.7204], ["O", 0.0187, 0.7596, 0.8352], ["O", 0.926, 0.4575, 0.495], ["O", 0.439, 0.3496, 0.669], ["O", 0.7121, 0.2463, 0.4293], ["Si", 0.8117, 0.1389, 0.5541], ["Si", 0.337, 0.9837, 0.7234], ["Zn", 0.7103, 0.6498, 0.512], ["O", 0.8753, 0.5565, 0.4051], ["Zn", 0.9013, 0.7821, 0.2581], ["Si", 0.9441, 0.7274, 0.7004], ["O", 0.7522, 0.6285, 0.826], ["O", 0.5249, 0.9992, 0.3347], ["O", 0.4907, 0.7646, 0.7259], ["Si", 0.647, 0.1615, 0.7468], ["Si", 0.9881, 0.176, 0.3652], ["O", 0.1419, 0.49, 0.5433], ["Si", 0.2069, 0.1553, 0.5404], ["O", 0.6077, 0.2814, 0.6126], ["Si", 0.309, 0.8151, 0.4597], ["O", 0.8741, 0.7382, 0.4682], ["Si", 0.0117, 0.9191, 0.3553], ["O", 0.7457, 0.1056, 0.7279], ["Si", 0.9903, 0.5684, 0.2624], ["O", 0.9498, 0.0175, 0.6538], ["Si", 0.3069, 0.3079, 0.7019], ["O", 0.0402, 0.88, 0.2082], ["Zn", 0.0307, 0.5479, 0.433], ["O", 0.7805, 0.2033, 0.8856], ["Si", 0.3406, 0.9168, 0.6241], ["O", 0.1947, 0.3681, 0.4723], ["O", 0.3714, 0.9982, 0.2576], ["O", 0.0129, 0.8857, 0.7164], ["O", 0.5786, 0.6907, 0.4734], ["O", 0.8925, 0.1665, 0.4105], ["Zn", 0.7331, 0.3706, 0.4848], ["O", 0.1785, 0.5712, 0.6514], ["O", 0.3915, 0.7702, 0.8126], ["Zn", 0.8283, 0.5031, 0.3366], ["Si", 0.5199, 0.8997, 0.3793], ["O", 0.8065, 0.6675, 0.6685], ["O", 0.2854, 0.9777, 0.667], ["O", 0.6071, 0.6221, 0.748], ["Si", 0.7338, 0.699, 0.6231], ["Zn", 0.8179, 0.2791, 0.2852], ["O", 0.1472, 0.4861, 0.3977], ["Zn", 0.1092, 0.4549, 0.3255], ["O", 0.47, 0.8314, 0.2592], ["O", 0.6065, 0.7458, 0.8314], ["Zn", 0.5995, 0.7889, 0.2892], ["O", 0.378, 0.7479, 0.494], ["O", 0.0272, 0.5631, 0.3211], ["O", 0.3474, 0.3214, 0.7597], ["Si", 0.9538, 0.985, 0.5964], ["O", 0.2697, 0.5286, 0.2816], ["Si", 0.3549, 0.7342, 0.7551], ["O", 0.3506, 0.2276, 0.8525], ["O", 0.2721, 0.031, 0.7659], ["O", 0.4401, 0.2312, 0.4201], ["Zn", 0.2419, 0.1464, 0.42], ["O", 0.4086, 0.6868, 0.8977], ["Zn", 0.576, 0.3108, 0.681], ["O", 0.7322, 0.7867, 0.2514], ["O", 0.16, 0.0829, 0.486], ["O", 0.1298, 0.694, 0.2374], ["O", 0.215, 0.3549, 0.8295], ["O", 0.0462, 0.6968, 0.671], ["O", 0.4421, 0.8796, 0.6506], ["Si", 0.1072, 0.6486, 0.6269], ["O", 0.1492, 0.2562, 0.3863], ["Si", 0.891, 0.631, 0.8115], ["O", 0.8016, 0.0469, 0.815], ["O", 0.8781, 0.7779, 0.3707], ["O", 0.9596, 0.0288, 0.3491], ["Zn", 0.5395, 0.3838, 0.5683], ["Si", 0.8236, 0.6644, 0.4146], ["O", 0.0037, 0.3931, 0.7156], ["Si", 0.4788, 0.6964, 0.5149], ["Si", 0.6202, 0.7495, 0.7169], ["Zn", 0.4334, 0.1427, 0.489], ["O", 0.8756, 0.4832, 0.8213], ["O", 0.889, 0.0585, 0.566], ["Zn", 0.1833, 0.8986, 0.2519], ["O", 0.938, 0.4192, 0.2403], ["Si", 0.6122, 0.6179, 0.8086], ["O", 0.9792, 0.0927, 0.7455], ["Si", 0.2293, 0.4209, 0.5288], ["O", 0.373, 0.8213, 0.4041], ["O", 0.1248, 0.9645, 0.3979], ["O", 0.5862, 0.9434, 0.8714], ["Si", 0.2243, 0.4074, 0.4152], ["Zn", 0.5133, 0.4229, 0.4394], ["O", 0.6743, 0.0831, 0.5879], ["O", 0.1059, 0.0317, 0.5779], ["Zn", 0.5514, 0.8462, 0.614], ["O", 0.9062, 0.6357, 0.7502], ["Si", 0.7036, 0.0845, 0.8472], ["O", 0.6557, 0.5803, 0.5837], ["O", 0.3279, 0.9586, 0.4751], ["O", 0.3854, 0.5378, 0.5343], ["O", 0.6323, 0.1386, 0.8061], ["O", 0.1449, 0.7277, 0.4573], ["O", 0.2149, 0.7852, 0.5981], ["Si", 0.0397, 0.0389, 0.7026], ["Si", 0.4938, 0.9823, 0.2748], ["O", 0.2974, 0.8303, 0.7379], ["O", 0.8672, 0.6022, 0.2687], ["O", 0.9856, 0.5534, 0.5891], ["O", 0.7007, 0.3176, 0.3248], ["O", 0.9717, 0.2605, 0.3205], ["O", 0.4883, 0.483, 0.8306], ["Zn", 0.1474, 0.8992, 0.8025], ["O", 0.3707, 0.2254, 0.541], ["Zn", 0.547, 0.6589, 0.4038], ["O", 0.7527, 0.8808, 0.7371], ["Zn", 0.8948, 0.4343, 0.752], ["O", 0.6621, 0.5772, 0.4017], ["Si", 0.5776, 0.1523, 0.5789], ["Si", 0.7547, 0.1332, 0.439], ["O", 0.3845, 0.4742, 0.4057], ["Si", 0.9855, 0.4495, 0.5481], ["O", 0.2354, 0.396, 0.6884], ["O", 0.8996, 0.2964, 0.5685], ["O", 0.1837, 0.2809, 0.5575], ["O", 0.2406, 0.5807, 0.7471], ["O", 0.8519, 0.8224, 0.5905], ["O", 0.7805, 0.1177, 0.496], ["Zn", 0.2867, 0.6876, 0.2503], ["O", 0.6062, 0.3551, 0.8938], ["Zn", 0.7529, 0.3475, 0.8692], ["O", 0.6477, 0.0959, 0.2527], ["O", 0.7048, 0.3178, 0.7302], ["Zn", 0.0974, 0.878, 0.4652], ["Si", 0.3475, 0.342, 0.8183], ["H", 0.0334, 0.822, 0.1812], ["H", 0.655, 0.0981, 0.2171], ["H", 0.2582, 0.4592, 0.2586], ["H", 0.719, 0.7978, 0.2168], ["H", 0.4394, 0.256, 0.8677], ["H", 0.189, 0.3558, 0.8631], ["H", 0.6102, 0.4384, 0.8844], ["H", 0.456, 0.6658, 0.9225]]}, "definitions": "The barrier for holes is the channel's valence edge less the insulator's, and that for electrons is the insulator's conduction edge less the channel's. By our own rule, the glass's valence edge passes over one filled level for every 20 anions, which in oxides usually puts it 0.2 to 0.7 eV under the highest, and with nitrogen can put it further. Its conduction edge passes over up to as many empty levels that are spread over fewer than ten atoms.", "notes_on_the_results": {"caveats": ["The barriers rest on the dipoles of the film's faces, which the potential and the assumed amount of hydrogen set, and the standard errors leave that out. The potential feels no long-range field, and nothing keeps a film unpolarised. So a stack's barriers are for the film's middle, between faces whose own can differ by up to 1 eV in the stacks that count. An insulator that is grown on a sheet may meet it quite differently, and its screening of the sheet's gap isn't included."]}, "run_times": ["r²SCAN and HSE06 on the channel in our DFT code, 2 runs (3 to 12 atoms): 24 to 45 s each on 16 vCPUs (AMD EPYC, Intel Xeon).", "melt, quench and vibrations of the glass with PET-MAD, 6 runs (122 atoms): 2,697 to 2,878 s each on 4 vCPUs (AMD EPYC).", "r²SCAN relaxation of the glass in our DFT code, 6 runs (122 atoms): 126 to 571 s each on 16 vCPUs (AMD EPYC).", "levels of the glass in our DFT code, once with HSE06 and twice with dielectric-dependent PBE0, 6 runs (122 atoms): 327 to 567 s each on 16 vCPUs (AMD EPYC, Intel Xeon).", "melt and quench of the film with PET-MAD, 16 runs (155 atoms): 1,751 to 3,048 s each on 4 vCPUs (AMD EPYC).", "relaxation of the sheet on the film with PET-MAD and D3, 16 runs (191 atoms): 225 to 1,065 s each on 4 vCPUs (AMD EPYC).", "r²SCAN+rVV10 relaxation of the stack in our DFT code, 16 runs (191 atoms): 89 to 260 s each on 16 vCPUs (AMD EPYC, Intel Xeon)."]}